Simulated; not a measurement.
{"material": "amorphous SiO₂/largely crystalline HfO₂ with an oxide layer of 50% Nb and 50% Sn", "family": "dipole layers between amorphous silica and largely crystalline hafnia", "design": {"dopant": "Sn", "codopant": "Nb", "share": 50}, "added_cations_1e14_per_cm2": {"Nb": 3.63, "Sn": 3.63}, "method": "Learned potentials made this structure. NEP89 quenched the two films, and PET-MAD relaxed them, and then, with every mass set to 25 u, melted the middle of the stack at 5000 K, held it at 3200 K for 4.5 ps, cooled it to 1400 K in 9 ps and then to 100 K, and relaxed it. r²SCAN at 500 eV (PAW, Γ point, dipole correction) then relaxed it for up to 12 steps, towards 0.12 eV/Å. Atoms tagged 0 stayed where the potentials put them, and those tagged 2 moved as one body. The undoped stacks' and crystalline oxides' values were calculated beforehand in the DFT code, with the same PAW files. A threshold shift is the vacuum step of a blank, which is the same stack with a layer of HfO₂, less this stack's.", "check_against_measurements": "This method missed its check: for six elements, differences between mean shifts were 0.32 V off, where 0.25 was allowed and predicting no change gives 0.44. That supports a large change's direction, and not its size. The other quantities are unchecked. No measured shift was compared for Nb. No measured shift was compared for Sn.", "limits": "There is no silicon channel, gate metal or fixed charge, and the layer was put at the interface by hand. The potentials have no explicit long-range electrostatics. PET-MAD's energies favour large dipoles more than r²SCAN's do, so it probably exaggerates differences between layers. The slab's free faces can set its gap. The melt's height is fixed by an assumed volume for each oxide, which the added thickness mostly repeats.", "note": "This is one small glass. Its step scatters from glass to glass by 0.6 to 1.2 V, depending on the layer, so only the mean of many is a prediction. A state's shares are as the DFT code divides it among the atoms, and another division would give other shares.", "zero_of_the_shifts": "The blank only adds HfO₂ to HfO₂, which should shift nothing, yet its vacuum step lies 0.26 ± 0.05 V from that of the stack with no layer, for an unknown cause. So the zero of these shifts is unsure by about that much, and those from the blank were mostly more negative than the measured ones. This layer's mean shift is negative from the blank and positive from the stack with no layer, so the calculation doesn't show which way it moves a threshold.", "threshold_shift_of_all_cells_V": {"mean": -0.095, "standard_error": 0.073, "cells": 119, "mean_from_the_stack_with_no_layer": 0.182}, "r2SCAN": {"vacuum_step_hafnia_less_silica_eV": -1.896, "slab_gap_eV": 3.325, "highest_filled_state_shares": {"O": 0.96, "Si": 0.03, "Hf": 0.0, "Sn": 0.01, "Nb": 0.0}, "lowest_empty_state_shares": {"O": 0.49, "Si": 0.01, "Hf": 0.06, "Sn": 0.24, "Nb": 0.2}, "threshold_shift_V": 0.105, "largest_force_left_eV_per_angstrom": 0.084, "dopants": {"Nb": {"effective_coordination_number": 4.42, "oxygen_bond_angstrom": 1.891, "share_of_its_oxygens_on_Si": 0.13, "share_of_its_oxygens_on_Hf": 0.47}, "Sn": {"effective_coordination_number": 5.21, "oxygen_bond_angstrom": 2.045, "share_of_its_oxygens_on_Si": 0.21, "share_of_its_oxygens_on_Hf": 0.47}}, "Si_O_Si_bridges": 44, "oxygens_on_one_Si": 8, "O_O_bonds": 0}, "structure_from_the_learned_potentials": {"cell_angstrom": [10.5, 10.5, 30.0], "elements": "O O Si O Si O Si O O O O Si O Si O O Si O O O O O O Si O O O O Si O O O Si Si Si O O Si O O Si O Si O O Si Si O O Si O Si Si O Si Si O O O O O O O O O O O Si O O Si Si Hf O O Hf O Hf Hf O O O O O O Hf O Hf O O O O O Hf Hf O Hf Hf O O Hf Hf O O Hf Hf Hf O O Hf O Hf O O O O O O Hf Hf O O O Hf O Hf O O O O O O O O O O O O Hf O O O Hf Hf Sn O O Nb O O O Sn Sn O O O Nb O O O O O O O O O Nb Nb O Sn", "tags": "11100011000100101010111111001111011110100100110001010000101110011011010122222211221222221121222212211121121121211122221212121121112111112112112111111111111111111111111111", "positions_angstrom": [[7.635, 3.135, 10.661], [1.789, 2.946, 12.769], [10.165, 5.841, 10.567], [10.055, 2.446, 9.177], [4.059, 4.326, 6.227], [10.076, 6.903, 8.018], [5.512, 3.407, 17.144], [8.588, 1.426, 12.512], [9.13, 8.247, 6.14], [6.52, 6.773, 7.982], [8.006, 0.011, 6.072], [5.641, 8.076, 12.805], [5.602, 4.932, 6.161], [1.937, 6.441, 5.919], [0.86, 6.889, 9.952], [5.473, 0.71, 6.809], [5.016, 6.4, 10.64], [7.048, 4.171, 8.214], [9.001, 9.258, 12.341], [9.766, 10.467, 7.925], [9.075, 0.299, 10.32], [5.398, 7.785, 9.877], [1.746, 1.909, 10.303], [3.231, 1.668, 9.67], [3.671, 5.71, 10.083], [8.828, 5.363, 9.714], [3.003, 5.303, 5.381], [2.064, 6.485, 7.544], [9.503, 0.229, 11.875], [7.103, 3.417, 13.243], [1.631, 4.165, 9.116], [6.532, 5.526, 14.536], [3.913, 1.186, 6.653], [8.425, 7.891, 11.723], [7.454, 4.487, 9.786], [5.574, 9.473, 11.998], [9.772, 4.081, 18.972], [9.46, 9.825, 6.435], [6.27, 5.361, 10.514], [7.665, 1.368, 8.266], [1.809, 9.397, 6.176], [7.977, 8.001, 10.147], [6.841, 5.403, 7.158], [6.835, 9.361, 8.185], [9.53, 6.7, 11.807], [0.734, 3.174, 10.017], [6.793, 7.977, 9.04], [0.389, 10.054, 5.651], [3.007, 0.001, 5.944], [4.811, 0.392, 11.865], [3.948, 2.685, 5.934], [3.219, 4.419, 9.239], [1.074, 7.456, 8.379], [0.328, 6.162, 5.614], [9.141, 1.09, 8.941], [9.542, 6.713, 6.492], [2.016, 5.915, 13.837], [3.537, 4.511, 7.707], [4.04, 0.51, 10.437], [5.964, 1.515, 11.901], [0.184, 4.345, 11.051], [3.166, 1.264, 8.099], [1.465, 8.93, 7.739], [1.863, 4.546, 15.986], [4.732, 6.89, 12.166], [2.218, 7.992, 5.414], [0.587, 0.274, 12.108], [7.334, 2.345, 12.056], [8.254, 5.712, 6.378], [3.976, 3.109, 9.846], [6.946, 0.243, 7.315], [6.024, 3.99, 14.289], [9.76, 8.813, 24.182], [2.756, 2.316, 22.613], [8.005, 4.72, 24.609], [8.009, 0.906, 23.094], [9.754, 2.318, 22.61], [4.507, 0.906, 23.097], [4.475, 5.287, 19.104], [0.037, 1.059, 14.545], [2.757, 7.564, 22.597], [1.008, 9.958, 24.614], [6.384, 3.658, 18.557], [8.011, 9.962, 24.614], [9.758, 5.036, 22.794], [6.259, 8.814, 24.186], [6.257, 10.29, 22.804], [1.01, 6.151, 23.077], [5.099, 8.397, 14.31], [4.468, 3.731, 20.404], [4.505, 9.961, 24.619], [0.998, 8.953, 20.79], [9.763, 7.564, 22.594], [2.759, 3.569, 24.195], [6.258, 3.572, 24.19], [8.006, 2.276, 24.566], [2.739, 2.581, 20.517], [9.756, 3.57, 24.192], [9.76, 10.29, 22.798], [7.177, 7.545, 12.716], [4.612, 10.333, 18.984], [7.946, 5.1, 19.152], [4.51, 2.274, 24.57], [4.512, 1.184, 20.89], [6.308, 7.774, 20.459], [1.008, 0.905, 23.092], [9.727, 2.648, 20.506], [0.887, 6.405, 20.798], [1.008, 7.515, 24.552], [9.733, 7.817, 20.574], [1.008, 4.714, 24.61], [0.971, 5.195, 19.123], [7.936, 7.585, 16.239], [6.482, 9.132, 18.845], [6.258, 5.037, 22.789], [8.011, 7.522, 24.548], [6.253, 2.316, 22.61], [2.76, 5.034, 22.796], [2.78, 7.854, 20.45], [8.009, 6.154, 23.075], [1.04, 3.713, 20.73], [4.51, 4.718, 24.61], [8.063, 8.964, 20.807], [2.758, 8.812, 24.184], [1.054, 1.191, 20.941], [9.606, 7.933, 17.283], [1.004, 2.271, 24.567], [4.523, 6.484, 20.942], [2.795, 6.362, 19.043], [9.667, 1.154, 19.121], [6.26, 7.567, 22.596], [4.569, 8.956, 20.492], [7.898, 3.687, 20.626], [4.552, 2.119, 17.38], [9.238, 6.719, 18.912], [9.17, 9.952, 16.647], [4.512, 7.521, 24.548], [2.897, 7.456, 15.969], [6.213, 2.462, 20.456], [2.758, 10.289, 22.801], [7.982, 6.379, 20.965], [7.956, 1.215, 21.005], [4.509, 6.153, 23.075], [1.059, 10.443, 19.343], [2.57, 2.359, 17.142], [2.381, 3.741, 18.618], [4.535, 3.992, 13.749], [1.252, 6.344, 15.482], [1.151, 0.749, 17.226], [0.602, 6.349, 17.397], [2.783, 1.229, 18.987], [2.633, 4.002, 14.152], [1.844, 1.082, 13.406], [6.263, 3.223, 15.721], [0.403, 8.295, 15.754], [4.592, 4.741, 17.16], [3.705, 9.001, 15.448], [2.162, 9.943, 14.833], [8.102, 4.986, 17.021], [2.66, 9.229, 18.921], [3.731, 0.498, 13.053], [9.87, 9.155, 18.897], [6.225, 6.319, 19.002], [6.354, 1.079, 18.999], [9.884, 5.935, 14.894], [2.63, 2.165, 15.172], [8.097, 5.921, 15.498], [0.265, 10.326, 15.816], [4.38, 9.813, 16.932], [8.024, 10.427, 19.362]]}, "structure_after_r2SCAN": {"cell_angstrom": [10.5, 10.5, 30.0], "elements": "O O Si O Si O Si O O O O Si O Si O O Si O O O O O O Si O O O O Si O O O Si Si Si O O Si O O Si O Si O O Si Si O O Si O Si Si O Si Si O O O O O O O O O O O Si O O Si Si Hf O O Hf O Hf Hf O O O O O O Hf O Hf O O O O O Hf Hf O Hf Hf O O Hf Hf O O Hf Hf Hf O O Hf O Hf O O O O O O Hf Hf O O O Hf O Hf O O O O O O O O O O O O Hf O O O Hf Hf Sn O O Nb O O O Sn Sn O O O Nb O O O O O O O O O Nb Nb O Sn", "tags": "11100011000100101010111111001111011110100100110001010000101110011011010122222211221222221121222212211121121121211122221212121121112111112112112111111111111111111111111111", "positions_angstrom": [[7.607, 3.161, 10.723], [1.774, 2.996, 12.892], [10.155, 5.851, 10.57], [10.055, 2.446, 9.177], [4.059, 4.326, 6.227], [10.076, 6.903, 8.018], [5.422, 3.433, 17.263], [8.555, 1.416, 12.528], [9.13, 8.247, 6.14], [6.52, 6.773, 7.982], [8.006, 0.011, 6.072], [5.602, 8.076, 12.86], [5.602, 4.932, 6.161], [1.937, 6.441, 5.919], [0.85, 6.9, 9.956], [5.473, 0.71, 6.809], [5.017, 6.411, 10.647], [7.048, 4.171, 8.214], [9.004, 9.26, 12.347], [9.766, 10.467, 7.925], [9.099, 0.311, 10.329], [5.394, 7.792, 9.878], [1.733, 1.933, 10.328], [3.209, 1.671, 9.676], [3.676, 5.717, 10.079], [8.823, 5.353, 9.719], [3.003, 5.303, 5.381], [2.064, 6.485, 7.544], [9.492, 0.237, 11.891], [7.023, 3.324, 13.343], [1.631, 4.174, 9.106], [6.52, 5.487, 14.584], [3.913, 1.186, 6.653], [8.404, 7.896, 11.745], [7.445, 4.489, 9.796], [5.479, 9.461, 12.046], [9.653, 4.148, 19.123], [9.46, 9.825, 6.435], [6.27, 5.377, 10.515], [7.665, 1.368, 8.266], [1.809, 9.397, 6.176], [7.957, 8.005, 10.17], [6.841, 5.403, 7.158], [6.835, 9.361, 8.185], [9.506, 6.701, 11.814], [0.726, 3.193, 10.009], [6.793, 7.977, 9.04], [0.389, 10.054, 5.651], [3.007, 0.001, 5.944], [4.754, 0.395, 11.904], [3.948, 2.685, 5.934], [3.22, 4.424, 9.239], [1.074, 7.456, 8.379], [0.328, 6.162, 5.614], [9.141, 1.09, 8.941], [9.542, 6.713, 6.492], [1.965, 5.947, 13.99], [3.537, 4.511, 7.707], [3.973, 0.509, 10.485], [5.94, 1.484, 11.897], [0.188, 4.356, 11.054], [3.166, 1.264, 8.099], [1.465, 8.93, 7.739], [1.753, 4.606, 16.114], [4.743, 6.872, 12.186], [2.218, 7.992, 5.414], [0.567, 0.302, 12.189], [7.291, 2.332, 12.094], [8.254, 5.712, 6.378], [3.961, 3.109, 9.854], [6.946, 0.243, 7.315], [5.974, 3.956, 14.383], [9.617, 8.882, 24.314], [2.614, 2.385, 22.745], [7.862, 4.789, 24.741], [7.866, 0.975, 23.226], [9.612, 2.387, 22.742], [4.364, 0.975, 23.229], [4.348, 5.329, 19.217], [0.008, 1.14, 14.637], [2.614, 7.633, 22.729], [0.865, 10.027, 24.746], [6.294, 3.682, 18.671], [7.868, 10.031, 24.747], [9.616, 5.106, 22.926], [6.116, 8.884, 24.318], [6.114, 10.36, 22.937], [0.867, 6.221, 23.209], [5.042, 8.399, 14.365], [4.346, 3.783, 20.517], [4.362, 10.03, 24.752], [0.854, 9.012, 20.916], [9.62, 7.633, 22.726], [2.616, 3.638, 24.327], [6.115, 3.642, 24.322], [7.863, 2.345, 24.698], [2.613, 2.633, 20.651], [9.614, 3.639, 24.324], [9.617, 10.36, 22.93], [7.158, 7.588, 12.763], [4.487, 10.367, 19.104], [7.827, 5.149, 19.263], [4.367, 2.343, 24.702], [4.382, 1.244, 21.023], [6.174, 7.816, 20.591], [0.865, 0.974, 23.224], [9.605, 2.718, 20.644], [0.741, 6.46, 20.906], [0.865, 7.585, 24.685], [9.594, 7.86, 20.687], [0.866, 4.783, 24.742], [0.86, 5.251, 19.228], [7.858, 7.611, 16.319], [6.357, 9.171, 18.99], [6.115, 5.106, 22.921], [7.868, 7.591, 24.68], [6.11, 2.386, 22.742], [2.617, 5.103, 22.928], [2.648, 7.903, 20.582], [7.866, 6.224, 23.207], [0.929, 3.78, 20.862], [4.367, 4.788, 24.743], [7.936, 9.024, 20.947], [2.615, 8.882, 24.317], [0.93, 1.252, 21.073], [9.504, 8.002, 17.369], [0.861, 2.34, 24.699], [4.389, 6.535, 21.068], [2.675, 6.405, 19.181], [9.54, 1.206, 19.277], [6.117, 7.636, 22.728], [4.441, 9.004, 20.619], [7.769, 3.744, 20.757], [4.45, 2.159, 17.536], [9.086, 6.793, 18.999], [9.112, 10.009, 16.715], [4.369, 7.59, 24.68], [2.836, 7.547, 16.06], [6.088, 2.516, 20.586], [2.615, 10.358, 22.933], [7.861, 6.438, 21.087], [7.825, 1.272, 21.141], [4.366, 6.222, 23.208], [0.924, 10.491, 19.479], [2.48, 2.38, 17.276], [2.26, 3.783, 18.732], [4.476, 4.004, 13.869], [1.18, 6.424, 15.6], [1.055, 0.804, 17.342], [0.506, 6.425, 17.519], [2.656, 1.274, 19.123], [2.581, 4.036, 14.312], [1.813, 1.126, 13.486], [6.173, 3.224, 15.843], [0.337, 8.352, 15.854], [4.505, 4.771, 17.273], [3.663, 9.065, 15.515], [2.113, 10.007, 14.922], [8.015, 5.025, 17.134], [2.538, 9.272, 19.064], [3.702, 0.545, 13.125], [9.742, 9.213, 19.01], [6.093, 6.35, 19.145], [6.235, 1.114, 19.144], [9.82, 5.98, 15.016], [2.603, 2.21, 15.318], [8.034, 5.94, 15.593], [0.206, 10.387, 15.897], [4.277, 9.854, 17.042], [7.896, 10.477, 19.513]]}, "run_times": ["melt and quench of 2 cells with the learned potential PET-MAD, 64 runs (170 atoms): 2,131 to 8,545 s each on 4 vCPUs (AMD EPYC, Intel Xeon).", "r²SCAN relaxation, 128 runs (170 atoms): 104 to 881 s each on 16 vCPUs (AMD EPYC, Intel Xeon).", "HSE06 single point, 3 runs (170 atoms): 659 to 1,040 s each on 16 vCPUs (AMD EPYC, Intel Xeon)."]}